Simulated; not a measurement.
{"formula": "Ba4RhRe2O12", "space_group": "R3m", "property": "band gap", "method": {"name": "HSE06, without phonons or spin–orbit coupling", "program": "dft", "known_error": "In our one test on a magnet of a 4d or 5d metal HSE06's gap was about 2 eV wider than the measured one, and in 44 magnetic insulators of 3d metals it missed by 0.7 eV on average."}, "notes": ["The least direct gap is taken within one spin.", "HSE06's band edges were sought on its k-mesh, at points where the ground state's bands lie at or near their edges, and where its own levels pointed to a narrower gap. So a place that symmetry doesn't fix is usually taken from those bands, and is only rough.", "HSE06 with spin–orbit coupling isn't set up here for magnets.", "Spin–orbit coupling, which is left out, may change this gap.", "An atomic sphere holds only a third to three quarters of a 4d or 5d ion's spin.", "Coordinates of k are in the reciprocal axes of the conventional cell.", "The remaining notes are on the crystal's structure and ground state.", "Without a U, r²SCAN can turn an insulating oxide or halide with moments into a metal.", "The magnetic orders were compared without spin–orbit coupling, which is strong on Re, and can change which is lowest.", "r²SCAN can give a metal moments that are too large, or that the real one lacks, and can choose the wrong order."], "caution": "Some of these results are doubtful; see the notes after them.", "structure": {"cell": {"a": 5.774, "c": 28.272}, "sites": [["Ba", "3a", 0, 0, 0], ["Ba", "3a", 0, 0, 0.1583], ["Ba", "3a", 0, 0, 0.4095], ["Ba", "3a", 0, 0, 0.5733], ["Rh", "3a", 0, 0, 0.8722], ["Re", "3a", 0, 0, 0.2853], ["Re", "3a", 0, 0, 0.7761], ["O", "9b", 0.1517, 0.8483, 0.3207], ["O", "9b", 0.1602, 0.8398, 0.7453], ["O", "9b", 0.1752, 0.8248, 0.911], ["O", "9b", 0.1828, 0.8172, 0.4916]], "relaxed_in": "r²SCAN", "starting_structure": "a guess, made by putting other elements into another crystal's structure, and relaxing or resizing it with learned potentials"}, "values": {"band_gap_eV": 0.73, "gap_type": "indirect, but nearly direct", "valence_top_at": "near k = (0.29, 0.17, 1)", "conduction_bottom_at": "zone-boundary point k = (0.5, 0, 0.5)", "least_direct_gap_eV": 0.76, "least_direct_gap_at": "near k = (0.46, 0.03, 0.74)", "band_gap_with_spin_orbit_eV": null, "sizes_of_the_largest_moments_within_atomic_spheres_μB": {"Re": 0.37}}, "ground_state": {"method": "r²SCAN", "program": "dft", "energy_above_hull_meV_per_atom": 0, "band_gap_eV": 0.0, "band_gap_with_spin_orbit_eV": 0.0, "magnetic_order": "ferromagnetic", "kind_of_order_is_decided_in_this_method": false}, "notes_on_the_results": {"notes": ["Both edges belong to the majority spin.", "HSE06's state is the lower of two that were found with the d or f orbitals filled differently, by 11 meV per atom.", "HSE06 can hold up moments and open a false gap in a compound of a 4d or 5d metal that is really a metal, as many ruthenates and molybdates are.", "The structure was relaxed as a metal's, since r²SCAN leaves it no gap.", "The remaining notes are on the crystal's structure and ground state.", "The magnetic order is undecided, since the lowest states are too close to rank with confidence.", "The Re ions lie on a symmetry axis and, by a rough count from the net moment, may have their d level partly filled. Uniform strains that split it led to no clearly lower state, but no run started from a Jahn–Teller distortion that alternates from ion to ion. So r²SCAN could have missed a gap that needs such a distortion, or an order of the orbitals or charges.", "The ground state's Fermi level lies about 0.2 eV above a gap of about 1.3 eV, with 1 electron between them for every 19 atoms."]}, "run_times": {"this_property": ["HSE06 single point with band energies (19 atoms, 64 k-points, bands at 6 k-points, spin-polarised): 7.2 min on 16 vCPUs (Intel Xeon).", "PBEsol+U single point, 5 runs (19 atoms, 16 k-points, spin-polarised): 14 s to 1.7 min each on 4 vCPUs (Intel Xeon), summing to 3.8 min.", "PBEsol+U search for the lowest filling of the orbitals (19 atoms, 16 k-points, spin-polarised, light settings): 3.6 min on 4 vCPUs (Intel Xeon).", "PBEsol+U single point (19 atoms, 16 k-points, spin-polarised): 15 s on 4 vCPUs (Intel Xeon).", "HSE06 single point with band energies, 3 runs (19 atoms, 64 k-points, spin-polarised): from 1.7 min (bands at 18 k-points) to 1.9 min (bands at 6 k-points) on 32 vCPUs, summing to 5.4 min.", "Together these used 5.3 vCPU-hours."]}}